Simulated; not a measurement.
{"step": "Ir(EtCp)(chd)* → Ir(EtCp)* + chd*", "abbreviations": {"EtCp": "ethylcyclopentadienyl, C7H9", "chd": "1,3-cyclohexadiene, C6H8"}, "face": "Ir(100)", "about": "Part of a network of reactions for the thermal atomic layer deposition of Ir on itself. The slab was cut from the crystal at rev-vdW-DF2's lattice (a = 3.859 Å), and is 7.7 Å thick, with its lowest 60% of atoms held. In rev-vdW-DF2 its surface energy is 22% above that of the lowest face that was tried, (111). In rev-vdW-DF2's tests of this slab with Cl, CO and an adatom, a finer k-mesh than the energies' moved an energy of adsorption by up to 0.009 eV (0.5%), a wider cell (where the site was the same) by 0.02 eV (0.9%), and more held layers by 0.06 eV (3.3%), where the percentages are of those energies' mean size. This face is as it was cut. A real clean Ir(100) takes on a denser, nearly hexagonal top layer, which many adsorbates undo, and which wasn't calculated.", "method": "Plane-wave PAW DFT in our DFT code. rev-vdW-DF2 made the structures and vibrations, from starts that learned potentials proposed, and r²SCAN+rVV10, optB88-vdW and RPBE are single points on those structures. optB88-vdW is close kin to rev-vdW-DF2, so their agreement shows little, and RPBE has no dispersion, so it binds large fragments too weakly. A star marks what is adsorbed. Each fragment is alone in its cell on a clean face, where a film that grows is crowded and rough. Energies are electronic, with no zero-point energy unless they say so. The slab is Ir125, with its lowest 75 atoms held, in a cell of 1.86 nm² by 30 Å, with a dipole correction. Its k-mesh is 2×2 shifted for structures and 3×3 shifted for energies, which are extrapolated from a Gaussian smearing of 0.2 eV. Each energy had a search for lower electronic states. rev-vdW-DF2's also tested for a magnet, and the other methods have spin only where it found one. Wavenumbers are with the slab held still, so by the reduced mass the stretch of a bond to one of its atoms is too low, by up to about half where that atom is much the lighter. Reactants and products are each at their lowest found, and apart, from runs that aren't among those timed here. For a metal complex that any cycle doses, a whole silane, H2, O2, O3 and N2O, that is only among the forms in which it lands from the gas. Free molecules and solids were relaxed in rev-vdW-DF2 too, in cells and meshes of their own, and each method has one cutoff for them and the slab. Atoms count as bonded within 1.22 times the sum of their covalent radii plus 0.1 Å, and hollows of different stacking aren't told apart.", "search": "The learned potential PET-MAD began 64 scans, and refined the lowest, which it also tried at 24 other places. Another learned potential climbed from 32 copies of the lowest tops. DFT tried 3 of the lowest paths, and a lower one may exist. Moves between sites and conformers are taken to be faster than the step. One calculator jumped between all these structures, which is the likely cause of any warning on its trajectory's energy.", "known_errors": ["Against 15 barriers of small molecules on Ru, Rh, Ir and NiAl, derived from measurements (three are those of functionals that match molecular beams, one of them RPBE), the mean absolute error was 0.41 eV (46% of the mean size) in rev-vdW-DF2, 0.50 (55%) in r²SCAN+rVV10, 0.35 (39%) in optB88-vdW and 0.16 (18%) in RPBE. On average rev-vdW-DF2 put the 7 from the gas 0.56 eV (77%) too low, the 5 splittings on the surface 0.29 eV (31%) too low and the 3 recombinations 0.28 eV (22%) too high. In rev-vdW-DF2, 29 differences between them of over 0.2 eV (0.87 on average) were 58% off, and 86% had the right sign. So rev-vdW-DF2 missed our pass mark (0.2 eV and 25%, with differences under 50% off and 85% right in sign). RPBE met it. Trends between faces are barely tested. No measured case had a halogen, a precursor or a large ligand, or was on Mo or a silicide.", "In all 26 whole reactions that were checked against tabulated enthalpies (of metal halides, carbonyls and RuO₄), all four methods put the way from the gaseous precursor to the film too far uphill, by a mean 1.6 to 1.9 eV a molecule (47% to 57% of the mean size). Their spread doesn't show this error, and how it's shared among the steps is unknown.", "A random 162 steps were searched again on PET-MAD alone, about three times as hard and from another seed. In rev-vdW-DF2 its top was over 0.1 eV lower (about 14% of a typical barrier) in 24, and that much higher in 11. Only 10 of the lower ones were converged saddles that lead to the products, and those were at most 0.5 eV lower.", "As a test of the program alone, VASP made r²SCAN+rVV10 single points on the same structures for 1099 steps of smaller fragments without spin. Its barriers differed from our DFT code's by a mean 0.004 eV (0.6% of their mean size), and by at most 0.03."], "outcome": "The top is a saddle that was converged on DFT's forces, with a negative curvature along its mode. DFT relaxations from its two sides gave the structures before and after it. Those could stop at 0.05 eV/Å, so either may be a shelf and no true minimum. It's the highest point of a path of several stages, not all of which DFT followed.", "reaction_energy_eV": {"rev-vdW-DF2": -4.24, "r²SCAN+rVV10": -4.61, "optB88-vdW": -4.12, "RPBE": -3.45, "range": "1.16 eV, 28% of their mean size (0.49 eV without RPBE)", "signs": "agree"}, "in_rev-vdW-DF2": {"apart": {"Ir(EtCp)(chd)*": "C to 1 Ir (×2)", "Ir(EtCp)*": "Ir to 4 Ir", "chd*": "C to 1 Ir (×4)"}, "along_the_path": {"before": {"eV_against_the_top_on_the_structures_mesh": -0.94, "parting_Ir1–C30_Å": 2.08, "bonded": "C to 1 Ir (×4)"}, "top": {"eV_against_the_top_on_the_structures_mesh": 0.0, "parting_Ir1–C30_Å": 2.63, "bonded": "C to 1 Ir (×4); H to 1 Ir"}, "after": {"eV_against_the_top_on_the_structures_mesh": -0.4, "parting_Ir1–C30_Å": 3.88, "bonded": "C to 1 Ir (×3); C to 2 Ir; H to 1 Ir"}}, "at_the_top": {"bonds_to_the_slab_Å": {"C10–Ir(s)": [2.21], "C16–Ir(s)": [2.11], "C20–Ir(s)": [2.27], "C22–Ir(s)": [2.14], "H23–Ir(s)": [1.97]}, "own_bonds_Å": {"C2–C6": 1.52, "Ir1–C9": 2.13, "C6–C9": 1.5, "C9–C10": 1.51, "Ir1–C12": 2.12, "C10–C12": 1.49, "Ir1–C14": 2.04, "C12–C14": 1.46, "Ir1–C16": 2.38, "C9–C16": 1.5, "C14–C16": 1.5, "C18–C20": 1.45, "C20–C22": 1.5, "C22–H23": 1.17, "C22–C24": 1.54, "C24–C27": 1.55, "C18–C30": 1.38, "C27–C30": 1.51}, "bader_charge_e": -0.01, "bader_charges_e": {"Ir1": 0.19, "C2": 0.02, "C6": 0.04, "C9": -0.05, "C10": -0.08, "C12": -0.08, "C14": -0.14, "C16": -0.09, "C18": -0.02, "C20": -0.12, "C22": -0.13, "C24": 0.04, "C27": 0.04, "C30": -0.08}, "work_function_eV": {"clean": 5.81, "with_it": 4.57}, "d_band_centre_of_the_bonded_atoms_when_clean_eV": -2.03, "largest_move_of_a_slab_atom_Å": 0.1, "wavenumbers_cm-1": "113i 49i 35 46 74 84 92 106 143 149 173 186 203 210 228 270 285 351 381 393 440 450 471 496 509 519 537 605 669 688 730 739 742 786 791 807 857 861 879 891 910 930 949 954 962 964 981 982 1024 1034 1041 1058 1102 1104 1140 1148 1167 1179 1208 1218 1220 1224 1263 1277 1298 1303 1317 1337 1356 1359 1360 1416 1431 1436 1440 1474 2090 2583 2756 2851 2905 2910 2932 2945 2946 2954 2962 2979 3010 3020 3031 3049 3109", "structure_Å": "Ir1 0.00 0.00 4.19; C2 3.71 0.44 3.57; H3 4.78 0.18 3.68; H4 3.36 0.84 4.54; H5 3.66 1.24 2.81; C6 2.92 -0.78 3.14; H7 2.97 -1.59 3.90; H8 3.40 -1.23 2.22; C9 1.48 -0.58 2.77; C10 0.66 -1.75 2.27; H11 0.84 -2.71 2.75; C12 -0.68 -1.13 2.52; H13 -1.63 -1.67 2.58; C14 -0.56 0.30 2.25; H15 -1.39 1.03 2.13; C16 0.90 0.62 2.08; H17 1.25 1.60 2.39; C18 -1.26 3.07 3.29; H19 -2.32 2.84 3.43; C20 -0.93 3.94 2.18; H21 -1.64 4.80 2.14; C22 0.50 4.32 1.97; H23 0.48 5.47 1.77; C24 1.45 4.16 3.18; H25 1.45 5.15 3.68; H26 2.48 4.01 2.83; C27 1.08 3.10 4.25; H28 1.78 2.25 4.18; H29 1.27 3.53 5.24; C30 -0.35 2.61 4.23; H31 -0.77 2.26 5.18; Ir(s) 0.96 -2.02 0.10; Ir(s) 1.02 0.73 -0.02; Ir(s) -1.72 3.46 0.10; Ir(s) 0.99 3.46 0.07; Ir(s) 0.99 6.22 0.02"}}, "notes": ["Ir(EtCp)(chd)* is taken as it lands from the gas, with no full bond from its Ir to the slab. A form with one may be much lower, and may be the one in which it lands on another face.", "Whatever has over nine atoms other than H is in a wider cell than the rest. Each energy is taken against its own cell's clean slab."], "run_times": ["a search for a fragment's poses with the learned potential PET-MAD (156 atoms): 2,145 s on 16 vCPUs (AMD EPYC).", "a search for a step's saddles with the learned potential PET-MAD (156 atoms): 13,731 s on 16 vCPUs (Intel Xeon).", "rev-vdW-DF2 search for a saddle and its ends in our DFT code, with the learned potential PET-MAD choosing the steps (156 atoms): 18,337 s on 16 vCPUs (AMD EPYC).", "rev-vdW-DF2 relaxation of a slab in our DFT code (125 atoms): 186 s on 16 vCPUs (Intel Xeon).", "a run of our DFT code that needed more memory, 2 runs (125 to 156 atoms): 231 to 574 s each on 16 vCPUs (AMD EPYC, Intel Xeon).", "rev-vdW-DF2 single point on a slab in our DFT code, with a search for lower electronic states, 2 runs (125 to 156 atoms): 959 to 1,054 s each on 32 vCPUs (AMD EPYC, Intel Xeon).", "r²SCAN+rVV10 single point on a slab in our DFT code, with a search for lower electronic states, 2 runs (125 to 156 atoms): 1,051 to 1,058 s each on 16 vCPUs (Intel Xeon).", "optB88-vdW single point on a slab in our DFT code, with a search for lower electronic states, 2 runs (125 to 156 atoms): 213 to 435 s each on 16 vCPUs (AMD EPYC, Intel Xeon).", "RPBE single point on a slab in our DFT code, with a search for lower electronic states, 2 runs (125 to 156 atoms): 152 to 553 s each on 16 vCPUs (AMD EPYC, Intel Xeon).", "rev-vdW-DF2 single point on a slab in our DFT code, with a search for lower electronic states (125 atoms): 294 s on 16 vCPUs (Intel Xeon).", "searches for saddles and their ends with a learned potential, and not DFT (156 atoms): 12 s on one shared H100.", "rev-vdW-DF2 force constants of an adsorbate by finite differences in our DFT code, 6 runs (156 atoms): 2,274 to 5,973 s each on 16 vCPUs (Intel Xeon)."]}